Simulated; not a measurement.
{"formula": "HfOS", "space_group": "P2_13", "property": "point defect", "of": {"defect": "O on S's site"}, "method": {"name": "r²SCAN supercell at one k-point, searched from several starting structures in PBEsol, relaxed in VASP, given its energies by single points in our DFT code, corrected for its size, and set against HSE06's band edges", "program": "VASP 6.6.1 for the supercells' structures, with our DFT code for their energies, our DFT code for the band edges and the permittivity, and pydefect 0.10.1 for the correction", "known_error": "This sort of defect wasn't checked systematically, but donors' levels deeper than 0.1 eV were 0.4 eV from measured ones on average, and anion vacancies' 0.6 eV; formation energies were 0.5 eV off for Schottky and Frenkel pairs, nearly all in halides, and a like calculation of neutral oxygen vacancies was 0.8 eV off. All those tests but the oxygen vacancies' had VASP's energies for the supercells, and not our DFT code's. The cells weren't relaxed again in our DFT code, which would usually change the energies only slightly."}, "notes": ["O₂ is taken as no richer than at 1000 K and 1 bar, and all else is at 0 K.", "An electron that might trap itself beside it wasn't sought. Only the nearest neighbours are listed, so longer bonds may be left out. HSE06 often makes so wide a gap too narrow, by a few tenths of an eV or, in the widest, by over 2 eV, so levels may lie further from one edge or both than is given, and one just inside the true gap may be missed. The edges' error also passes into the formation energies of charged states, and of those with a shallow or localised carrier.", "The remaining notes are on the crystal's structure and ground state.", "The gap in r²SCAN is typically 20 to 30% too narrow, by our tests.", "With spin–orbit coupling a gap in r²SCAN is usually too narrow, so it needn't be nearer the real one than the gap without."], "caution": "Some of these results are doubtful; see the notes after them.", "values": {"host_band_gap_eV": 4.01, "stable_charges": [0], "transition_levels": [], "formation_energy_with_fermi_level_at_valence_band_top_eV": {"0": 1.46}, "formation_energy_with_fermi_level_in_mid_gap_eV": 1.46, "growth_for_these_energies": {"favours_the_defect": "most", "chemical_potentials_from_elements_at_0_K_eV": {"O": -2.98, "S": 0.0}, "in_equilibrium_with": ["solid HfO₂ from the Materials Project"]}, "opposite_growth": {"chemical_potentials_from_elements_at_0_K_eV": {"O": -3.01, "S": 0.0}, "in_equilibrium_with": ["solid HfS₂ from the Materials Project"], "adds_to_formation_energy_eV": 0.02}}, "structure": {"cell": {"a": 5.681}, "sites": [["Hf", "4a", 0.32, 0.32, 0.32], ["O", "4a", 0.9048, 0.9048, 0.9048], ["S", "4a", 0.5812, 0.5812, 0.5812]], "relaxed_in": "r²SCAN", "starting_structure": "a calculated one from the Materials Project"}, "ground_state": {"method": "r²SCAN", "program": "our DFT code", "energy_above_hull_meV_per_atom": 0, "magnetic_order": "none"}, "notes_on_the_results": {"notes": ["Charges from +2 to −2 were calculated, in a supercell of 48 atoms whose images lie 9.8 Å apart. There, at one mean-value k-point, away from Γ, VASP relaxed 15 defect structures with PBEsol, and then, with r²SCAN, the best at each charge that the defect held. A relaxation stops, often at its first step in the second functional, once it is predicted to gain under 4 meV more in the first or 8 meV in the second, and that gain is counted. One that runs out of steps may have up to 50 meV left. The size correction (after Kumagai and Oba) uses a static permittivity of 15.4.", "Aligned by the mean electrostatic potential, HSE06's valence-band top lies 0.40 eV below r²SCAN's, and its conduction-band bottom 0.33 eV above r²SCAN's, whose gap is 3.28 eV with the supercell's settings. These values leave out spin–orbit coupling, which narrows the ground state's gap by 0.11 eV. Unless it is said below, a deep level stays put while those edges move, so its depth changes by that edge's shift.", "The formation energies and levels are from single points in our DFT code with r²SCAN, at the same k-point, on the structures that VASP relaxed: the perfect cell's and the defect's at charges of +2 and 0. The elements' energies are our DFT code's too, as the chemical potentials are. The structures, the spins and the orbitals that decide which states count are VASP's. So are r²SCAN's own gap and band edges above.", "The defect is neutral at every Fermi level, with no level in the gap.", "At a charge of 0, it has 3 Hf at 2.03 to 2.46 Å and 5 O at 2.57 to 3.21 Å, where S had 4 Hf at 2.57 to 2.71 Å and 6 O at 2.94 to 3.09 Å (of which 1 Hf is now 3.06 Å away and 1 O is now 3.42 Å away), and lies 0.5 Å off the site.", "With the Fermi level at the valence-band top, the formation energy is 5.82 eV at a charge of +2. By these runs that charge is never stable, and in a larger cell the defect may not keep it.", "The remaining notes are on the crystal's structure and ground state.", "Learned potentials relaxed some other structures of this formula and put them higher, and DFT didn't calculate them, so one may still be lower."]}, "run_times": {"this_property": ["Our DFT code, r²SCAN single point, 4 runs: from 14 s (12 atoms, 54 k-points) to 31 s (48 atoms, 1 k-point) on 4 vCPUs (Intel Xeon), summing to 90 s.", "Our DFT code, HSE06 single point with band energies (12 atoms, 32 k-points, bands at 2 k-points): 25 s on 16 vCPUs (AMD EPYC).", "Our DFT code, r²SCAN single point with band energies (12 atoms, 5×5×5 k-mesh, bands at 4 k-points): 9 s on 4 vCPUs (AMD EPYC).", "Our DFT code, r²SCAN DFPT Γ-point phonons, permittivity and Born charges with their ground state (12 atoms, 54 k-points, further k-points of its own for the field's response): 19 s on 16 vCPUs (AMD EPYC).", "pydefect, finite-size charge corrections, 17 runs: 2 to 4 s each on 4 vCPUs, summing to 46 s.", "Its runs, timed or not, include those on the perfect crystal, and any on an element, but not those behind its hull of competing phases."]}}